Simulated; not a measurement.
{"formula": "Sc2CoSn2", "space_group": "C2/m", "property": "plasma frequency and Fermi velocity", "method": {"name": "r²SCAN", "program": "The DFT code and BoltzTraP2 26.3.1", "known_error": "In our tests on 28 metals, its plasma frequencies missed the measured ones by 13% in the median and were mostly too high, most of all in the magnets Fe and FeSn, at 1.7 and 2.6 times the measured."}, "notes": ["BoltzTraP2 interpolated the bands from 1030 irreducible k-points. The sums over the Fermi surface are at 300 K, without spin–orbit coupling. The plasma frequency is Drude's, unscreened. All electrons are taken to have one mean free path λ, which isn't calculated. Correlations that make electrons heavier are left out.", "These are the figures of the magnetic order that is given, and can change much with that order.", "The remaining notes are on the crystal's structure and ground state.", "r²SCAN puts the magnetic metals Cr, Fe and Co too low in energy beside many of their compounds, so one that has been made can seem unstable, most of all where that element is among its competing phases."], "caution": "The crystal's structure or ground state is in some doubt; see the notes after the results.", "values": {"plasma_frequency_eV": 1.89, "rms_fermi_velocity_1e5_m_per_s": 2.55, "resistivity_times_mean_free_path_1e-16_ohm_m2": 38.9, "lowest_plasma_frequency_eV": 1.36, "highest_plasma_frequency_eV": 2.52, "resistivity_times_mean_free_path_along_best_axis_1e-16_ohm_m2": 23.2, "resistivity_times_mean_free_path_along_worst_axis_1e-16_ohm_m2": 66.6}, "structure": {"cell": {"a": 10.314, "b": 4.241, "c": 10.383, "beta": 115.86}, "sites": [["Sc", "4i", 0.008, 0, 0.1715], ["Sc", "4i", 0.1821, 0, 0.6302], ["Co", "4i", 0.2792, 0, 0.1762], ["Sn", "4i", 0.34, 0, 0.9474], ["Sn", "4i", 0.465, 0, 0.6188]], "relaxed_in": "r²SCAN", "starting_structure": "a calculated one from the Alexandria database"}, "ground_state": {"method": "r²SCAN", "program": "dft", "energy_above_hull_meV_per_atom": 59, "magnetic_order": "antiferromagnetic"}, "notes_on_the_results": {"notes": ["The plasma frequency is 2.52 eV along b, 1.58 at 7° from the normal to the bc plane and 1.36 at 7° from c, with a root mean square of 1.89. On their own k-mesh, these sums have 0.43 states per eV and atom at the Fermi level.", "The resistivity times λ is 23.2 × 10⁻¹⁶ Ω m² along b, 52.8 at 4° from the normal to the bc plane and 66.6 at 4° from c, with a harmonic mean of 38.9.", "The remaining notes are on the crystal's structure and ground state.", "Only some starts reach its moments, and DFT often gives such a metal moments that the real one lacks, so this one's may not be real."]}, "run_times": {"this_property": ["r²SCAN single point with band energies, 9 runs (20 atoms, 240 k-points, spin-polarised): from 62 s (bands at 56 k-points) to 2.8 min (bands at 320 k-points) on 16 vCPUs (AMD EPYC), summing to 19 min.", "BoltzTraP2, band interpolation and Boltzmann transport, 4 runs (20 atoms): from 4 s (22 bands, 143 irreducible k-points) to 12 s (22 bands, 1,030 irreducible k-points) on 4 vCPUs (Intel Xeon), summing to 26 s.", "Together these used 5.0 vCPU-hours."]}}